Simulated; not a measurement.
{"formula": "La2NI3", "space_group": "C2/m", "property": "refractive index and optical absorption", "method": {"name": "r²SCAN+rVV10 by independent particles, moved to HSE06's gap, without excitons, local fields, phonons or spin–orbit coupling", "program": "dft", "known_error": "In our tests on 54 crystals with direct gaps over 1.2 eV, it missed the refractive index measured below the gap by 3% on average, while Abbe numbers were about a quarter too high, and absorption near the edge was often only half the measured."}, "notes": ["Local fields would lower the index and the absorption most for light polarised perpendicular to its layers. In our tests on four layered semiconductors, that index less the one within the layers was 0.2 to 0.6 too high, so a large birefringence may be half the real one, and a small one many times too small or of the wrong sign. If p, d or f levels of I form a band edge, spin–orbit coupling mixes them, which can brighten a weak or forbidden transition, though not one that parity forbids, and can shrink the spread between polarisations. r²SCAN+rVV10 misplaces the f levels of La, so the transitions from or to them are unreliable.", "The onsets share the error of HSE06's gap. In our tests on 150 semiconductors to which it gave 1 to 4 eV, HSE06 missed the measured gap by 0.3 eV on average, and was up to about 1 eV too narrow in ionic ones.", "Coordinates of k are in the reciprocal axes of the conventional cell.", "The remaining notes are on the crystal's structure and ground state.", "The gap of a halide in r²SCAN+rVV10 is typically 25 to 35% too narrow, by our tests.", "With spin–orbit coupling a gap in r²SCAN+rVV10 is usually too narrow, so it needn't be nearer the real one than the gap without."], "caution": "Some of these results are doubtful; see the notes after them.", "values": {"refractive_index_at_long_wavelengths": 2.26, "electronic_permittivity": 5.1, "refractive_index_at_589_nm": 2.39, "refractive_index_at_589_nm_by_polarisation": {"along b": 2.36, "at 26° from a": 2.37, "at 57° from c": 2.44}, "birefringence_at_long_wavelengths": 0.075, "birefringence_at_589_nm": 0.079, "abbe_number": null, "onset_of_direct_absorption_at_1_per_μm_eV": 2.49, "onset_above_band_gap_eV": 0.15, "onset_of_direct_absorption_at_10_per_μm_eV": 4.15, "direct_absorption_at_589_nm_per_μm": 0, "efficiency_of_an_ideal_solar_cell_0.5_μm_thick_by_direct_absorption_percent": 11.6}, "structure": {"cell": {"a": 18.654, "b": 4.188, "c": 12.061, "beta": 120.65}, "sites": [["La", "4i", 0.0777, 0, 0.4548], ["La", "4i", 0.37, 0, 0.2221], ["N", "4i", 0.069, 0, 0.646], ["I", "4i", 0.1609, 0, 0.014], ["I", "4i", 0.2708, 0, 0.379], ["I", "4i", 0.4518, 0, 0.7718]], "relaxed_in": "r²SCAN+rVV10", "starting_structure": "a calculated one from the Open Quantum Materials Database"}, "ground_state": {"method": "r²SCAN+rVV10", "program": "dft", "energy_above_hull_meV_per_atom": 55, "magnetic_order": "none"}, "notes_on_the_results": {"notes": ["Every transition is moved up by 0.54 eV, which makes the least direct gap 2.40 eV, as in HSE06. The band gap in HSE06 is 2.34 eV, and without phonons nothing is absorbed between the two.", "The transition across r²SCAN+rVV10's least direct gap, at a point near k = (0.93, 0, −0.23), is forbidden or nearly so: its Kane energy 2|p|²/m is under 0.01 eV. The first transition at that point whose mean Kane energy is 1 eV or more lies 2.43 eV higher.", "Some polarisation reaches 1 per μm at 2.43 eV, and at 2.63 eV all of them do, a spread of 0.20 eV. The first polarisation lies perpendicular to the bc plane and the last at 8° from c, 81° apart.", "Up to 9 eV, the mean ε₂, smoothed by 0.1 eV, has peaks of 0.55 at 2.8 eV, 6.5 at 5.9 eV and 6.9 at 7.9 eV.", "The mean index rises by 0.1533 from 656 to 486 nm, for an Abbe number of 9.1, which doesn't count, since the crystal absorbs at or near those wavelengths.", "Sunlight (AM1.5G) offers 8.4 mA/cm² above the band gap of 2.34 eV, of which a film 500 nm thick on a mirror, with no reflection at its front, absorbs 6.2 by direct transitions. With only the radiative loss of a perfect absorber with that gap, a film's efficiency would be 11.6%.", "Spin–orbit coupling, which is left out, narrows the least direct gap by 0.25 eV, and may move the onsets by as much.", "The remaining notes are on the crystal's structure and ground state.", "The crystal lies 55 meV per atom above another structure of this formula, one built by analogy with a form of Gd₂NBr₃, in space group P-1."]}, "run_times": {"this_property": ["HSE06 single point with band energies (12 atoms, 24 k-points, bands at 4 k-points): 19 s on 16 vCPUs (AMD EPYC).", "r²SCAN+rVV10 single point with independent-particle optics (12 atoms, 54 k-points, 196 bands, k·p interpolation between the k-points): 2.0 min on 4 vCPUs (Intel Xeon).", "r²SCAN+rVV10 single point with independent-particle optics (12 atoms, 54 k-points, 1 k-point for the optics, 73 empty bands): 76 s on 4 vCPUs (Intel Xeon).", "Together these used 18 vCPU-minutes."]}}